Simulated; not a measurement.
{"formula": "Pb0.733Ru0.267Te", "space_group": "Fm-3m", "property": "random alloy", "of": {"alloy": "Pb1-xRuxTe", "x": 0.267}, "method": {"name": "r²SCAN+rVV10 on a special quasirandom cell of 60 atoms, at 0 K and without the entropy of mixing", "program": "The DFT code, and icet 4.0 for the arrangement", "known_error": "We have no test on such alloys, and in our tests on eight alloys of two metals, the mixing energy missed the measured or fitted one by 17 meV per atom on average, and by 48 in Cu–Au."}, "notes": ["The distances are means over each shared site's 6 nearest atoms in the structure that is given, and leave out any bond that the cell has formed since.", "The formation energy is relative to fcc Pb, hcp Ru and trigonal Te."], "caution": "Some of these results are doubtful; see the notes after them.", "structure": {"cell": {"a": 6.219}, "sites": [[{"Pb": 0.733, "Ru": 0.267}, "4a", 0, 0, 0], ["Te", "4b", 0.5, 0.5, 0.5]], "relaxed_in": "r²SCAN+rVV10", "starting_structure": "one between the relaxed PbTe and RuTe, both begun in the structure of PbTe, which is a measured one from the Crystallography Open Database"}, "values": {"mixing_energy_meV_per_atom": 55.6, "interaction_parameter_eV_per_shared_site": 0.569, "formation_energy_eV_per_atom": -0.186, "density_g_per_cm3": 8.49, "volume_Å3_per_atom": 29.96, "volume_above_vegards_law_percent": 0.9, "mean_lengths_of_the_given_structures_bonds_Å": {"Pb–Te": 3.31, "Ru–Te": 2.85}}, "ground_state": {"method": "r²SCAN+rVV10", "program": "dft", "energy_above_hull_meV_per_atom": 256}, "notes_on_the_results": {"notes": ["Those differ slightly, which adds to the error of any difference between the runs, and can by itself fail a check.", "The cell didn't keep the structure that is given, since its atoms moved up to 1.6 Å from their sites and it was strained by 4%, so its values are those of a distorted form.", "The cell has no gap in r²SCAN+rVV10, so HSE06 wasn't run.", "By a learned potential, RuTe would distort in this structure and gain 296 meV per atom. Its energy and volume leave that out, while the alloy's cell was free to distort, so the mixing energy may be too low, and the departure from Vegard's law may be the distortion's.", "Among measured and predicted phases the hull is of PbTe (Fm-3m), RuTe2 (Pnnm) and Ru, and lies 200 meV per atom below the end members in this structure, from which the mixing energy is taken.", "The mixing energy takes the end members on the cell's own k-points, and would be 55.5 meV per atom with them on their usual meshes. In our tests on small cells of metals, the k-points left errors of up to 4 meV per atom in the mixing energy.", "Neither end member was found to have moments, and the cell was calculated without spin. Another cell, which was started with parallel spins on Ru, gave a mixing energy of 55.6 meV per atom, at x = 0.267.", "The structure is the supercell's average, in PbTe's symmetry, and the atoms lie up to 1.58 Å from its sites. A learned potential took the relaxation's first steps, and DFT finished it."]}, "run_times": {"this_property": ["r²SCAN+rVV10 single point, 3 runs (2 atoms): from 5 s (5×5×5 k-mesh, spin-polarised) to 10 s (8×8×8 k-mesh) on 4 vCPUs (Intel Xeon), summing to 20 s.", "r²SCAN+rVV10 relaxation (2 atoms, 5×5×5 k-mesh, 5 steps): 11 s on 4 vCPUs (Intel Xeon).", "r²SCAN+rVV10 single point with band energies, 2 runs (2 atoms, 5×5×5 k-mesh): 6 s (bands at 13 k-points) and 7 s (bands at 47 k-points) on 4 vCPUs (Intel Xeon).", "r²SCAN+rVV10+SOC single point with band energies, 2 runs (2 atoms, 5×5×5 k-mesh): 5 s (with a search for the band edges over many further k-points) and 10 s (bands at 9 k-points) on 4 vCPUs (Intel Xeon).", "The learned potential PET-MAD, first guess at the structure, which DFT may not use (2 atoms): 10 s on 4 vCPUs (AMD EPYC).", "r²SCAN+rVV10 single point, 10 runs: from 4 s (2 atoms, 11×11×11 k-mesh, light settings) to 14 s (2 atoms, 1,920 k-points) on 4 vCPUs, summing to 72 s.", "r²SCAN+rVV10 single point, 2 runs (60 atoms, 4×4×4 k-mesh): 3.2 to 4.0 min each on 16 vCPUs (AMD EPYC).", "r²SCAN+rVV10 relaxation, 7 runs (2 atoms): from 6 s (1,024 k-points, spin-polarised, 2 steps) to 13 s (8×8×8 k-mesh, spin-polarised, 9 steps) on 4 vCPUs (AMD EPYC), summing to 73 s.", "r²SCAN+rVV10 relaxation, 3 runs (60 atoms, 3×3×3 k-mesh): from 3.8 min (6 steps) to 16 min (spin-polarised, 5 steps) on 16 vCPUs (AMD EPYC), summing to 32 min.", "r²SCAN+rVV10 single point (2 atoms, 5×5×5 k-mesh, spin-polarised): 10 s on 4 vCPUs (AMD EPYC).", "r²SCAN+rVV10 single point with band energies (2 atoms, 10×10×10 k-mesh, bands at 177 k-points): 5 s on 4 vCPUs (Intel Xeon).", "The learned potential PET-OMat, relaxations of the shaken end members, with the choice of their supercell (60 atoms): 1.8 min on 4 vCPUs (AMD EPYC).", "icet and the learned potential PET-OMat, search for a special quasirandom structure, and its relaxation to start DFT from (60 atoms): 83 s on 4 vCPUs (AMD EPYC).", "r²SCAN+rVV10 relaxation, unconverged, 6 runs (60 atoms, 3×3×3 k-mesh, 6 steps): from 7.0 min to 17 min (spin-polarised) on 16 vCPUs (AMD EPYC), summing to 71 min.", "Together these used 30 vCPU-hours.", "Of these, the runs added for a random alloy's supercell (methods run: r²SCAN+rVV10, a learned potential) used 30 vCPU-hours.", "A calculation may also rest on runs that weren't added for it.", "Its runs, timed or not, include those on its pure end members."]}}